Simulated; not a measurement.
{"formula": "MnNi4Pt5", "space_group": "Pmmm", "property": "relaxed structure and formation energy", "method": {"name": "r²SCAN", "program": "our DFT code", "known_error": "On magnetic metals in our tests, it missed measured formation enthalpies by 0.08 eV per atom and volumes by 2% on average. Its competing phases and elements may have used any of our builds. Put on one zero, their energies agreed within 0.13 meV per atom in nine of ten, but about one magnetic run in fifty ended in another state."}, "notes": ["A learned potential took the relaxation's first steps, and DFT finished it. No distortion of lower symmetry was looked for, except any that an order of spins or orbitals brings, so the crystal may be unstable against one.", "The values with spin–orbit coupling rest on a further run, with no atom moved and the spins started along c. All the others leave it out. In our tests on six compounds, our DFT code and VASP differed by 0.01 eV per atom on average in the coupling's effect on the formation energy.", "The hull is built from a list of measured and predicted phases of these elements, in the same method. Most of those were relaxed by a learned potential and then loosely by DFT, which in a few left the potential's cell as it was.", "In our tests the cohesive energies of 22 transition metals missed by 0.4 eV per atom on average, and a compound carries its elements' errors in proportion.", "The states at the Fermi level are averaged over about 0.1 eV.", "A label such as Ni1 counts that element's sites, in the structure's order.", "The formation energy is relative to antiferromagnetic δ-Mn (lower in r²SCAN than its usual form), ferromagnetic fcc Ni and fcc Pt.", "Our list of phases has no other structure of this formula, so none was compared.", "r²SCAN can give a metal moments that are too large, or that the real one lacks, and can choose the wrong order."], "caution": "Some of these results are doubtful; see the notes after them.", "values": {"formation_energy_eV_per_atom": -0.236, "energy_above_hull_meV_per_atom": 32, "cohesive_energy_eV_per_atom": 5.26, "band_gap_eV": 0.0, "states_at_fermi_level_per_eV_per_atom": 0.91, "unenhanced_sommerfeld_coefficient_mJ_per_K2_per_mol_of_atoms": 2.13, "density_g_per_cm3": 15.63, "volume_Å3_per_atom": 13.44, "magnetic_order": "ferrimagnetic", "kind_of_order_is_decided_in_this_method": false, "net_moment_μB_per_formula_unit": 0.68, "formation_energy_with_spin_orbit_eV_per_atom": -0.225, "band_gap_with_spin_orbit_eV": 0.0, "states_at_fermi_level_with_spin_orbit_per_eV_per_atom": 0.92, "dimensions_of_bonding": 3, "is_polar": false, "nearest_neighbours_Å": {"Ni–Pt": 2.61, "Mn–Pt": 2.67}, "neighbours": {"Mn": "8 Pt at 2.67 Å, 2 Mn at 2.75 Å and 2 Ni at 2.83 Å [cuboctahedron]", "Ni1": "8 Pt (4 at 2.61 and 4 at 2.65 Å), 3 Ni (1 at 2.67 and 2 at 2.75 Å) and 1 Mn at 2.83 Å [cuboctahedron]", "Ni2": "8 Pt (4 at 2.62 and 4 at 2.63 Å) and 4 Ni (2 at 2.67 and 2 at 2.75 Å) [cuboctahedron]", "Pt1": "8 Ni at 2.62 Å and 4 Pt (2 at 2.70 and 2 at 2.75 Å) [cuboctahedron]", "Pt2": "4 Ni at 2.65 Å, 4 Mn at 2.67 Å and 4 Pt (1 at 2.71, 2 at 2.75 and 1 at 2.88 Å) [cuboctahedron]", "Pt3": "8 Ni (4 at 2.61 and 4 at 2.63 Å) and 4 Pt (1 at 2.70, 1 at 2.71 and 2 at 2.75 Å) [cuboctahedron]"}, "lowest_mixture_of_other_formulas": [{"formula": "MnPt3", "space_group": "Pm-3m", "share_of_atoms": 0.4, "formation_energy_eV_per_atom": -0.515, "structure_is_from": "the Materials Project"}, {"formula": "Ni3Pt", "space_group": "Pm-3m", "share_of_atoms": 0.4, "formation_energy_eV_per_atom": -0.09, "structure_is_from": "the Materials Project"}, {"formula": "NiPt", "space_group": "P4/mmm", "share_of_atoms": 0.2, "formation_energy_eV_per_atom": -0.132, "structure_is_from": "the Materials Project"}], "energy_above_that_mixture_meV_per_atom": 32}, "structure": {"cell": {"a": 2.75, "b": 3.571, "c": 13.681}, "sites": [["Mn", "1a", 0, 0, 0], ["Ni", "2q", 0, 0, 0.2072], ["Ni", "2q", 0, 0, 0.4023], ["Pt", "1h", 0.5, 0.5, 0.5], ["Pt", "2t", 0.5, 0.5, 0.1051], ["Pt", "2t", 0.5, 0.5, 0.303]], "relaxed_in": "r²SCAN", "before_relaxation": {"source": "a calculated one from the Alexandria database", "space_group": "Pmmm", "cell": {"a": 2.736, "b": 3.655, "c": 13.704}, "sites": [["Mn", "1a", 0, 0, 0], ["Ni", "2q", 0, 0, 0.2055], ["Ni", "2q", 0, 0, 0.4012], ["Pt", "1h", 0.5, 0.5, 0.5], ["Pt", "2t", 0.5, 0.5, 0.1034], ["Pt", "2t", 0.5, 0.5, 0.3018]]}}, "notes_on_the_results": {"notes": ["The magnetic order is undecided, since the lowest states are too close to rank with confidence."]}, "run_times": {"relaxation_and_ground_state": ["The learned potential PET-OMat, first guess at the structure, which DFT may not use (10 atoms): 10 s on 4 vCPUs (AMD EPYC).", "Our DFT code, r²SCAN single point, 4 runs (10 atoms, spin-polarised): from 17 s (70 k-points) to 33 s (336 k-points, light settings) on 4 vCPUs (AMD EPYC), summing to 1.8 min.", "Our DFT code, r²SCAN single point, 16 runs (spin-polarised): from 12 s (10 atoms, 432 k-points, light settings) to 1.8 min (40 atoms, 108 k-points, light settings) on 16 vCPUs (AMD EPYC), summing to 9.4 min.", "Our DFT code, r²SCAN relaxation, 7 runs (spin-polarised): from 21 s (10 atoms, 280 k-points, 5 steps) to 2.0 min (40 atoms, 84 k-points, 4 steps) on 16 vCPUs (AMD EPYC), summing to 5.6 min.", "Our DFT code, r²SCAN single point with band energies (10 atoms, 660 k-points, bands at 304 k-points, spin-polarised): 34 s on 16 vCPUs (AMD EPYC).", "Our DFT code, r²SCAN single point with density of states (10 atoms, 168 k-points, 1,344-point k-mesh for the density of states, spin-polarised): 21 s on 16 vCPUs (AMD EPYC).", "Our DFT code, r²SCAN+SOC single point with density of states (10 atoms, 168 k-points, 1,344-point k-mesh for the density of states): 74 s on 16 vCPUs (AMD EPYC).", "Together these used 4.7 vCPU-hours."]}}